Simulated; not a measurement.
{"formula": "Ag2GaSbS4", "space_group": "Pmn2_1", "property": "Mössbauer parameters", "of": {"nucleus": "121Sb"}, "method": {"name": "r²SCAN", "program": "dft", "known_error": "In our tests its isomer shifts missed 16 measured ones by 0.5 mm/s on average, and its quadrupole couplings missed 83 measured ones of various elements, three of them Sb's, by 10% in the median."}, "notes": ["The parameters are for atoms at rest. Velocities are for the γ ray of 37.13 keV. The coupling is eQVzz, for the ground level's tabulated quadrupole moment Q of −543 mb (Stone, IAEA, INDC(NDS)-0833, 2021).", "The isomer shift is against InSb, from the density at the nucleus by a straight line that is fitted to the measured shifts of 16 sites. In our tests that line put InSb itself at +0.47 mm/s, and not at zero. How well it ranks similar crystals hasn't been tested.", "Spin–orbit coupling is left out, which can move the gradients at and beside Sb. In our tests it moved some heavy elements' by next to nothing, and Bi's in Bi₂Se₃ by over half.", "The remaining notes are on the crystal's structure and ground state.", "r²SCAN puts Cu's and Ag's filled d levels too high, so such a compound's gap is typically 0.6 to 1.1 eV too narrow, and can close."], "structure": {"cell": {"a": 9.024, "b": 6.586, "c": 6.236}, "sites": [["Ag", "4b", 0.2443, 0.1884, 0], ["Ga", "2a", 0, 0.3508, 0.4972], ["Sb", "2a", 0, 0.7246, 0.9722], ["S", "2a", 0, 0.3596, 0.8721], ["S", "2a", 0, 0.6798, 0.3718], ["S", "4b", 0.2118, 0.1937, 0.4049]], "relaxed_in": "r²SCAN", "starting_structure": "a calculated one from the Alexandria database"}, "values": {"sites": {"Sb": {"isomer_shift_mm_per_s": -5.7, "quadrupole_coupling_mm_per_s": 7.56, "Vzz_1e21_V_per_m2": -17.3, "asymmetry": 0.15, "Vzz_axis": "at 39° to its shortest bond (to S)"}}}, "ground_state": {"method": "r²SCAN", "program": "dft", "energy_above_hull_meV_per_atom": 62, "magnetic_order": "none"}, "notes_on_the_results": {"notes": ["By Löwdin's projections, Sb's valence shell holds 1.83 s and 2.38 p electrons, of which the p orbital along the axis of Vzz holds 0.90 electrons, and the two across it 0.74 each on average. These counts move charge from anions to cations, so they compare only between sites with like neighbours, and to about 0.03 electron. In our tests an imbalance of under 0.2 electron followed the gradient poorly. In a few test crystals an s electron was worth about −19 mm/s of shift, and a p electron +1."]}, "run_times": {"this_property": ["r²SCAN single point with electric field gradients (16 atoms, 96 k-points): 33 s on 4 vCPUs (AMD EPYC).", "r²SCAN single point (16 atoms, 96 k-points): 48 s on 4 vCPUs (AMD EPYC).", "Together these used 5.4 vCPU-minutes."]}}